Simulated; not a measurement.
{"formula": "Cu3PS4", "space_group": "P-43m", "property": "electric field gradients and quadrupole couplings", "method": {"name": "r²SCAN", "program": "dft", "known_error": "In our tests on 74 crystals, 83 quadrupole couplings of various elements lay typically 10% from the measured ones, and within 25% four times in five, though small ones can be far off."}, "notes": ["The gradients are for atoms at rest. Vzz is the tensor's principal value of largest size. A coupling is the size of eQVzz/h, for the isotope's tabulated quadrupole moment Q (Stone, IAEA, INDC(NDS)-0833, 2021).", "The remaining notes are on the crystal's structure and ground state.", "r²SCAN puts Cu's and Ag's filled d levels too high, so such a compound's gap is typically 0.6 to 1.1 eV too narrow, and can close."], "caution": "Some of these results are doubtful; see the notes after them.", "structure": {"cell": {"a": 5.16}, "sites": [["Cu", "3c", 0, 0.5, 0.5], ["P", "1a", 0, 0, 0], ["S", "4e", 0.2355, 0.2355, 0.2355]], "relaxed_in": "r²SCAN", "starting_structure": "a calculated one from the Open Quantum Materials Database"}, "values": {"sites": {"Cu": {"Vzz_1e21_V_per_m2": 5.87, "asymmetry": 0.0, "Vzz_axis": "along ⟨100⟩", "isotope": "63Cu", "quadrupole_coupling_size_MHz": 31.2, "highest_NQR_line_MHz": 15.6}, "P": {"Vzz_1e21_V_per_m2": 0.0}, "S": {"Vzz_1e21_V_per_m2": 18.7, "asymmetry": 0.0, "isotope": "33S", "quadrupole_coupling_size_MHz": 31.3, "highest_NQR_line_MHz": 15.7}}}, "ground_state": {"method": "r²SCAN", "program": "dft", "energy_above_hull_meV_per_atom": 40, "magnetic_order": "none"}, "notes_on_the_results": {"notes": ["Among the atoms of Cu, Vzz lies along 3 different directions.", "By Löwdin's projections, Cu's d orbitals hold 9.79 electrons, and dxy + dx²−y² − (dxz + dyz)/2 − dz² is +0.03, with z along the axis of Vzz. These counts move charge from anions to cations, so they compare only between sites with like neighbours, and to about 0.03 electron. A positive imbalance makes Vzz more positive, but uneven p orbitals, which aren't counted, often outweigh it.", "At S, a coarser mesh of k-points may change the gradient by up to a quarter, or by 0.04 × 10²¹ V/m² where it is small.", "The remaining notes are on the crystal's structure and ground state.", "The crystal lies 40 meV per atom above another structure of this formula, a measured one (COD 8104123) in space group Pmn2_1."]}, "run_times": {"this_property": ["r²SCAN single point with electric field gradients, 2 runs (8 atoms): 14 s (1,372 k-points) and 29 s (2,916 k-points) on 4 vCPUs (AMD EPYC).", "r²SCAN single point (8 atoms, 686 k-points): 15 s on 4 vCPUs (AMD EPYC).", "Together these used 3.9 vCPU-minutes."]}}